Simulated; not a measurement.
{"formula": "SrCaTiO4", "space_group": "I4mm", "property": "spin–orbit splittings at the band edges", "method": {"name": "r²SCAN with spin–orbit coupling", "program": "dft", "known_error": "In our tests on 11 semiconductors with no atom heavier than tellurium, r²SCAN's split-off energies were typically 5% under the measured ones (in Carrier and Wei, arXiv:cond-mat/0403409), while its gaps are usually too narrow, and its spin splittings have had only one test against measurement (Sakano et al., arXiv:1205.3005)."}, "notes": ["The bands, and so the gap, were made self-consistent with spin–orbit coupling, with no atom moved.", "Coordinates of k are in the reciprocal axes of the conventional cell.", "The remaining notes are on the crystal's structure and ground state.", "The gap in r²SCAN is typically 20 to 30% too narrow, by our tests."], "structure": {"cell": {"a": 3.854, "c": 12.252}, "sites": [["Sr", "2a", 0, 0, 0], ["Ca", "2a", 0, 0, 0.2915], ["Ti", "2a", 0, 0, 0.649], ["O", "2a", 0, 0, 0.4819], ["O", "2a", 0, 0, 0.806], ["O", "4b", 0, 0.5, 0.1496]], "relaxed_in": "r²SCAN", "starting_structure": "a calculated one from the Alexandria database"}, "values": {"r²SCAN_gap_without_the_coupling_eV": 2.39, "r²SCAN_gap_with_the_coupling_eV": 2.39, "valence_top_at": "zone-boundary point k = (0.5, 0.5, 0)", "conduction_bottom_at": "Γ", "valence_spin_splitting_meV": 0, "valence_spin_splitting_coefficient_α_eV_Å": "under 0.05", "conduction_spin_splitting_meV": 0, "conduction_spin_splitting_coefficient_α_eV_Å": "under 0.05"}, "ground_state": {"method": "r²SCAN", "program": "dft", "energy_above_hull_meV_per_atom": 53, "magnetic_order": "none"}, "notes_on_the_results": {"notes": ["Without the coupling, neither edge is a threefold level that lies clear of the other bands, so no split-off energy is given.", "Spins at the valence edge: the band's two branches lie within 1 meV of each other. Near the zone-boundary point k = (0.5, 0.5, 0) they have no splitting that is linear in k, or one with a coefficient under 0.05 eV Å. The fit gives about 0.009, which is too small to be resolved here.", "Spins at the conduction edge: the band's two branches lie within 1 meV of each other. Near Γ they have no splitting that is linear in k, or one with a coefficient under 0.05 eV Å."]}, "run_times": {"this_property": ["r²SCAN+SOC single point with band energies (7 atoms, 100 k-points, with a search for the band edges over many further k-points): 14 s on 16 vCPUs (AMD EPYC)."]}}